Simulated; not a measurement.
{"formula": "HfTa4W", "space_group": "C2/m", "property": "plasma frequency and Fermi velocity", "method": {"name": "r²SCAN", "program": "The DFT code and BoltzTraP2 26.3.1", "known_error": "In our tests on 28 metals, its plasma frequencies missed the measured ones by 13% in the median and were mostly too high, most of all in the magnets Fe and FeSn, at 1.7 and 2.6 times the measured."}, "notes": ["BoltzTraP2 interpolated the bands from 3958 irreducible k-points. The sums over the Fermi surface are at 300 K, without spin–orbit coupling. The plasma frequency is Drude's, unscreened. All electrons are taken to have one mean free path λ, which isn't calculated. Correlations that make electrons heavier are left out."], "structure": {"cell": {"a": 10.396, "b": 3.27, "c": 6.822, "beta": 109.2}, "sites": [["Hf", "2a", 0, 0, 0], ["Ta", "4i", 0.3291, 0, 0.1793], ["Ta", "4i", 0.3396, 0, 0.6515], ["W", "2c", 0, 0, 0.5]], "relaxed_in": "r²SCAN", "starting_structure": "a calculated one from the Alexandria database"}, "values": {"plasma_frequency_eV": 6.01, "rms_fermi_velocity_1e5_m_per_s": 4.63, "resistivity_times_mean_free_path_1e-16_ohm_m2": 6.71, "lowest_plasma_frequency_eV": 5.12, "highest_plasma_frequency_eV": 7.11, "resistivity_times_mean_free_path_along_best_axis_1e-16_ohm_m2": 4.77, "resistivity_times_mean_free_path_along_worst_axis_1e-16_ohm_m2": 9.03}, "ground_state": {"method": "r²SCAN", "program": "dft", "energy_above_hull_meV_per_atom": 91, "magnetic_order": "none"}, "notes_on_the_results": {"notes": ["The plasma frequency is 7.11 eV along b, 5.61 at 20° from [101] and 5.12 at 5° from [10−1], with a root mean square of 6.01. On their own k-mesh, these sums have 1.17 states per eV and atom at the Fermi level.", "The resistivity times λ is 4.77 × 10⁻¹⁶ Ω m² along b, 7.89 at 17° from the normal to the ab plane and 9.03 at 17° from a, with a harmonic mean of 6.71."]}, "run_times": {"this_property": ["r²SCAN single point with band energies, 8 runs (6 atoms, 441 k-points): from 9 s (bands at 205 k-points) to 33 s (bands at 1,979 k-points) on 16 vCPUs, summing to 2.4 min.", "BoltzTraP2, band interpolation and Boltzmann transport, 3 runs (6 atoms, 8 bands): from 7 s (205 irreducible k-points) to 17 s (1,472 irreducible k-points) on 4 vCPUs (AMD EPYC), summing to 31 s.", "BoltzTraP2, band interpolation and Boltzmann transport (6 atoms, 8 bands, 3,958 irreducible k-points): 37 s on 32 vCPUs (Intel Xeon).", "Together these used 61 vCPU-minutes."]}}